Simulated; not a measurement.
{"formula": "V2RuRh", "space_group": "C2/m", "property": "altermagnetism and spin splitting", "method": {"name": "r²SCAN", "program": "dft", "known_error": "Its classing of a given order agreed with a second analysis for all 137 antiferromagnets in our tests, so it is as sure as the calculated order and structure."}, "notes": ["The remaining notes are on the crystal's structure and ground state.", "r²SCAN can give a metal moments that are too large, or that the real one lacks, and can choose the wrong order."], "structure": {"cell": {"a": 8.77, "b": 5.661, "c": 4.376, "beta": 97.27}, "sites": [["V", "8j", 0.1073, 0.246, 0.2152], ["Ru", "4i", 0.1407, 0, 0.7224], ["Rh", "4i", 0.3598, 0, 0.2842]], "relaxed_in": "r²SCAN", "starting_structure": "a calculated one from the Alexandria database"}, "values": {"is_altermagnet": false, "largest_spin_moment_within_a_sphere_μB": 0.77}, "ground_state": {"method": "r²SCAN", "program": "dft", "energy_above_hull_meV_per_atom": 5, "magnetic_order": "antiferromagnetic"}, "notes_on_the_results": {"notes": ["In the calculated order, spins are parallel out to 2.88 Å, and opposed in 2/3 of the V–V pairs at 3.31 Å and in none at 3.73 Å. The real crystal's pattern can be another.", "It isn't an altermagnet, since a translation takes one spin's atoms to the other's, which makes the two spins' bands the same at every k-point. None of the orders that were searched is one."]}}